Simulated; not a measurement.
{"molecule": "PtH2", "what": "How platinum dihydride ionises, takes up an electron and breaks into ions, in the gas", "formula": "H2Pt", "about": "Each species is calculated as one molecule in vacuum, in its lowest form found. Molecules are chosen to fill series, and some have never been made.", "series": ["The ions of MH2, in the gas", "The ions of PtX2, in the gas", "The ions of PtH₂₋ₙ(acac)ₙ, in the gas", "Ions by the loss of H from MH2, in the gas", "Ions by the loss of X from PtX2, in the gas"], "method": {"program": "PySCF 2.15.1, with density fitting. Our own code converges most of its orbitals, by direct minimisation, moves the atoms, and does some of its sums in a faster order.", "structures": "Relaxed in ωB97X-D3(BJ) and def2-TZVP (def2-SVP on C and H past 12 atoms), with core potentials beyond Kr, and with diffuse s and p functions for an anion. Differences of its forces gave the harmonic vibrations. Hirshfeld's charges and spins rest on spherical, spin-restricted Hartree–Fock atoms in their ground configurations, with fractional fillings.", "search": "A neutral's shapes, conformers and spins were searched with the learned potential OrbMol-v2, and then with DFT. Each ion was relaxed in its likely spins, first in def2-SVP, from the neutral's structure, from forms that the potential proposed and, with up to 8 atoms, from stretched and bent ones. It's the lowest form that any start reached, even if its bonds changed. Other isomers weren't searched for, and may lie lower.", "energies": "Differences of single points on those structures, with all electrons and scalar relativity (X2C), in x2c-TZVPPall with diffuse s, p and d functions (on H, x2c-TZVPall with a diffuse s). Each electronic state is the lowest found in ωB97X-D3(BJ), and the other methods start from it. Open shells are unrestricted, and so is a singlet where that was found to lower it. The main method is ωB97M-V, whose VV10 term is added after convergence, and B2GP-PLYP is a double hybrid. Each species has the spin that is lowest in ωB97M-V, unless all three other functionals put another lower. PBE0, and r²SCAN more so, tend to spread a hole or an extra electron too widely, which makes such ions too stable. An anion counts only if it holds its electron, in ωB97M-V and at its own structure, since the energy of one that doesn't depends on the basis.", "CCSD(T)": "On BHandHLYP's determinant of the same state, in x2c-QZVPPall with diffuse s to f functions (on H, x2c-TZVPPall with diffuse s and p). The empty orbitals are cut to the natural ones with fillings over about 10⁻⁴, and MP2 adds the rest. The valence is correlated, with the outer core of groups 1 to 12 and the filled d shell of groups 13 and 14. It isn't extrapolated to a complete basis.", "shared_terms": "Every method's value includes the same spin–orbit shift, from two-component X2C with Boettger's screening, in a split-valence basis, with 30% exact and 70% non-collinear Slater exchange, whose spin part is scaled where a transition metal's spin would otherwise change. In tests that scaling itself lowered a state by up to 0.14 eV (2% of an ionisation energy), and which states had it isn't recorded. The shift can also miss much of a degenerate level's lowering, which matters most in small radicals of heavy metals. Adiabatic values and thresholds are for 0 K, with the same unscaled zero-point energies. Vertical ones have none. An affinity is positive where the anion lies below the neutral."}, "checks_against_measurements": ["On 24 measured vertical ionisation energies of transition metals' compounds (d⁰ and d¹⁰ halides and oxides, metallocenes and two carbonyls), ωB97M-V is off by a mean of 0.22 eV (2.3%), which passes the limit of 5% that was set beforehand, as do its trends. It had no case like this one, so this counts as unchecked.", "On 23 measured adiabatic ionisation energies of transition metals' compounds (small oxides, carbonyls, Cp compounds and three monofluorides), ωB97M-V is off by a mean of 0.22 eV (2.9%), which passes the limit of 5% that was set beforehand, as do its trends. It had no case like this one, so this counts as unchecked.", "On 36 measured adiabatic electron affinities of transition metals' compounds (mostly oxides and carbonyls, with only two halides), ωB97M-V is off by a mean of 0.20 eV (9.8%), which passes the limit of 12% that was set beforehand, as do its trends. It had no case like this one, so this counts as unchecked.", "On 14 measured vertical detachment energies (two thirds of them of metal halides' closed-shell anions), ωB97M-V is off by a mean of 0.13 eV (2.7%), but that is too few to judge. It gave no value for 1 more. Its mean signed error is -2.0%, and its largest is 0.22 eV. Its differences between related molecules are 17% off, and 5 of the 5 that are clearly not zero have the right sign. The other methods' mean errors are PBE0-D3(BJ) 11.1% on 14, r²SCAN-D4 15.0% on 14, B2GP-PLYP-D3(BJ) 5.4% on 14, CCSD(T) 1.2% on 14.", "On 16 measured thresholds of dissociative ionisation (of halomethanes, three hydrides and three carbonyls), ωB97M-V is off by a mean of 0.25 eV (2.1%), which passes the limit of 3% that was set beforehand, as do its trends. It had no case like this one, so this counts as unchecked.", "Vertical affinities and the other thresholds have no check of their own."], "check_of_the_search": "120 of these molecules, of up to 25 atoms, were drawn at random and calculated again from other starts, with twice the search. Of 63 main-group ones, 59 kept their ionisation energies and adiabatic affinity within 0.05 eV (about 0.5% of an ionisation energy), and in 1 a value changed by over 0.2 eV or only one search found the ion. Of 57 with a transition metal, 54 kept their ionisation energies and adiabatic affinity within 0.05 eV (about 0.5% of an ionisation energy), and in none a value changed by over 0.2 eV or only one search found the ion.", "check_in_a_second_code": "Psi4 1.11 repeated ωB97M-V's single points for 56 small molecules drawn at random, from its own first guess and with no search for the electronic state. Of 99 adiabatic ionisation energies and affinities, 88 agree within 0.02 eV (about 0.2% of an ionisation energy, or 1% of an affinity), and 9 differ by over 0.1 eV. In 8 of those Psi4's total energies are the higher, as they would be if it stopped in a higher state. The median difference is 0.3 meV. ", "doubts": ["Some of these results are doubtful; see the notes after them."], "ionisation": {"vertical_ionisation_energy": {"eV": {"ωB97M-V": 9.07, "PBE0-D3(BJ)": 9.13, "r²SCAN-D4": 9.17, "B2GP-PLYP-D3(BJ)": 9.22, "CCSD(T)": 9.22}, "agreement": "They agree on its sign, and span 0.15 eV (2% of ωB97M-V's).", "of_which_eV": {"spin–orbit": -0.18}}, "adiabatic_ionisation_energy": {"eV": {"ωB97M-V": 9.06, "PBE0-D3(BJ)": 9.12, "r²SCAN-D4": 9.17, "B2GP-PLYP-D3(BJ)": 9.22, "CCSD(T)": 9.22}, "agreement": "They agree on its sign, and span 0.16 eV (2% of ωB97M-V's).", "of_which_eV": {"zero-point": 0.0, "spin–orbit": -0.18}}, "the_ion's_relaxation_from_the_neutral's_structure_in_ωB97M-V_eV": -0.01, "the_orbital_that_is_emptied_in_ωB97M-V": {"percent_on": {"Pt 5d": 68, "Pt 6s": 25, "H 1s": 6}, "rms_radius_Å": 1.3, "without_that_electron_it_is_a": "doublet"}}, "attachment": {"vertical_electron_affinity": {"eV": {"ωB97M-V": 0.42, "PBE0-D3(BJ)": 0.52, "r²SCAN-D4": 0.57, "B2GP-PLYP-D3(BJ)": 0.45, "CCSD(T)": 0.47}, "agreement": "They agree on its sign, and span 0.15 eV (36% of ωB97M-V's).", "of_which_eV": {"spin–orbit": 0.15}}, "adiabatic_electron_affinity": {"eV": {"ωB97M-V": 0.89, "PBE0-D3(BJ)": 0.9, "r²SCAN-D4": 0.95, "B2GP-PLYP-D3(BJ)": 0.81, "CCSD(T)": 0.84}, "agreement": "They agree on its sign, and span 0.14 eV (16% of ωB97M-V's).", "of_which_eV": {"zero-point": 0.08, "spin–orbit": 0.03}}, "anion's_vertical_detachment_energy": {"eV": {"ωB97M-V": 1.95, "PBE0-D3(BJ)": 1.97, "r²SCAN-D4": 1.98, "B2GP-PLYP-D3(BJ)": 2.01, "CCSD(T)": 1.86}, "agreement": "They agree on its sign, and span 0.15 eV (8% of ωB97M-V's).", "of_which_eV": {"spin–orbit": -0.09}}, "the_ion's_relaxation_from_the_neutral's_structure_in_ωB97M-V_eV": -0.51, "the_extra_electron's_orbital_in_the_relaxed_anion_in_ωB97M-V": {"percent_on": {"Pt 5d": 46, "H 1s": 44, "beyond the free atoms' filled and partly filled shells": 10}, "rms_radius_Å": 1.8, "note": "One of the two states is a broken-symmetry singlet, which can make this orbital too local.", "without_that_electron_it_is_a": "singlet"}}, "breaking": {"a_threshold_is": "The least energy that an electron has to bring, for two parts at rest in their lowest forms. An ion can appear later than that, since no barrier or rate of breaking is calculated, and attachment happens only at the molecule's resonances, which aren't calculated either. A negative threshold means that the step gives out energy. To break a bond into neutrals or an ion pair, an electron usually has to excite the molecule first, which can take several eV more than the energy given. Only the breaks that are listed were calculated, and another, such as one within a ligand or the loss of H2 or HX, may need less.", "breaks": [{"parts": [{"species": "PtH", "name": "platinum monohydride", "spins": {"PtH": "doublet", "PtH⁺": "singlet", "PtH⁻": "singlet"}, "in_ωB97M-V_eV": {"adiabatic ionisation energy": 9.31, "adiabatic electron affinity": 1.09}}, {"species": "H", "name": "hydrogen atom", "spins": {"H": "doublet", "H⁺": "singlet", "H⁻": "singlet"}, "in_ωB97M-V_eV": {"adiabatic ionisation energy": 13.45, "adiabatic electron affinity": 0.76}}], "thresholds": [{"bond dissociation energy at 0 K": "PtH2 → PtH + H", "eV": {"ωB97M-V": 2.86, "PBE0-D3(BJ)": 2.93, "r²SCAN-D4": 3.2, "B2GP-PLYP-D3(BJ)": 2.99, "CCSD(T)": 3.13}, "agreement": "They agree on its sign, and span 0.34 eV (12% of ωB97M-V's).", "of_which_eV": {"zero-point": -0.21, "spin–orbit": -0.39}}, {"dissociative ionisation": "e⁻ + PtH2 → PtH⁺ + H + 2 e⁻", "eV": {"ωB97M-V": 12.18, "PBE0-D3(BJ)": 12.37, "r²SCAN-D4": 12.66, "B2GP-PLYP-D3(BJ)": 12.45, "CCSD(T)": 12.52}, "agreement": "They agree on its sign, and span 0.48 eV (4% of ωB97M-V's).", "of_which_eV": {"zero-point": -0.2, "spin–orbit": -0.27}, "dissociation_energy_of_PtH2⁺_into_these_in_ωB97M-V_eV": 3.11}, {"dissociative ionisation": "e⁻ + PtH2 → PtH + H⁺ + 2 e⁻", "eV": {"ωB97M-V": 16.32, "PBE0-D3(BJ)": 16.56, "r²SCAN-D4": 16.81, "B2GP-PLYP-D3(BJ)": 16.57, "CCSD(T)": 16.73}, "agreement": "They agree on its sign, and span 0.49 eV (3% of ωB97M-V's).", "of_which_eV": {"zero-point": -0.21, "spin–orbit": -0.39}, "dissociation_energy_of_PtH2⁺_into_these_in_ωB97M-V_eV": 7.25}, {"dissociative attachment": "e⁻ + PtH2 → PtH⁻ + H", "eV": {"ωB97M-V": 1.77, "PBE0-D3(BJ)": 1.63, "r²SCAN-D4": 1.7, "B2GP-PLYP-D3(BJ)": 1.53, "CCSD(T)": 1.58}, "agreement": "They agree on its sign, and span 0.24 eV (14% of ωB97M-V's).", "of_which_eV": {"zero-point": -0.21, "spin–orbit": 0.04}, "dissociation_energy_of_PtH2⁻_into_these_in_ωB97M-V_eV": 2.66}, {"dissociative attachment": "e⁻ + PtH2 → PtH + H⁻", "eV": {"ωB97M-V": 2.1, "PBE0-D3(BJ)": 2.34, "r²SCAN-D4": 2.52, "B2GP-PLYP-D3(BJ)": 2.48, "CCSD(T)": 2.41}, "agreement": "They agree on its sign, and span 0.42 eV (20% of ωB97M-V's).", "of_which_eV": {"zero-point": -0.21, "spin–orbit": -0.39}, "dissociation_energy_of_PtH2⁻_into_these_in_ωB97M-V_eV": 2.99}, {"ion pair": "e⁻ + PtH2 → PtH⁺ + H⁻ + e⁻", "eV": {"ωB97M-V": 11.41, "PBE0-D3(BJ)": 11.78, "r²SCAN-D4": 11.98, "B2GP-PLYP-D3(BJ)": 11.94, "CCSD(T)": 11.79}, "agreement": "They agree on its sign, and span 0.57 eV (5% of ωB97M-V's).", "of_which_eV": {"zero-point": -0.2, "spin–orbit": -0.27}}]}], "notes": ["In ωB97M-V the lowest dissociative ionisation here is e⁻ + PtH2 → PtH⁺ + H + 2 e⁻, at 12.18 eV. It's the lowest in the other methods too.", "In ωB97M-V the lowest dissociative attachment here is e⁻ + PtH2 → PtH⁻ + H, at 1.77 eV. It's the lowest in the other methods too."]}, "structures": [{"species": "PtH2", "spin": "singlet", "spins_relaxed": ["singlet", "triplet"], "starts_relaxed": {"by the learned potential": 14, "by DFT": 10}, "in_ωB97X-D3(BJ)": {"parts": [{"part": "Pt", "count": 1, "Hirshfeld_charge_e": 0.07}, {"part": "H", "count": 2, "distances_Å": {"Pt–H": 1.512}, "Hirshfeld_charge_e": -0.03}], "angles_degrees": {"H–Pt–H": [85]}, "zero_point_energy_eV": 0.356, "harmonic_wavenumbers_cm⁻¹": "806 2442 2497", "atoms_Å": "Pt 0.000 0.000 0.000; H -0.440 -0.341 1.406; H 0.638 -1.371 0.022"}}, {"species": "PtH2⁺", "spin": "doublet", "⟨S²⟩_in_ωB97M-V": 0.75, "starts_relaxed": {"by the learned potential": 26, "by DFT": 8}, "in_ωB97X-D3(BJ)": {"parts": [{"part": "Pt", "count": 1, "Hirshfeld_charge_e": 0.83, "Hirshfeld_spin": 0.95}, {"part": "H", "count": 2, "distances_Å": {"Pt–H": 1.515}, "Hirshfeld_charge_e": 0.09, "Hirshfeld_spin": 0.03}], "angles_degrees": {"H–Pt–H": [81]}, "zero_point_energy_eV": 0.354, "harmonic_wavenumbers_cm⁻¹": "767 2459 2490", "atoms_Å": "Pt 0.000 0.000 0.000; H -0.441 -0.416 1.388; H 0.618 -1.382 0.052"}}, {"species": "PtH2⁻", "spin": "doublet", "⟨S²⟩_in_ωB97M-V": 0.75, "spins_relaxed": ["doublet", "quartet"], "starts_relaxed": {"by the learned potential": 22, "by DFT": 9}, "in_ωB97X-D3(BJ)": {"parts": [{"part": "Pt", "count": 1, "Hirshfeld_charge_e": -0.57, "Hirshfeld_spin": 0.78}, {"part": "H", "count": 2, "distances_Å": {"Pt–H": 1.621}, "Hirshfeld_charge_e": -0.22, "Hirshfeld_spin": 0.11}], "angles_degrees": {"H–Pt–H": [133]}, "zero_point_energy_eV": 0.272, "harmonic_wavenumbers_cm⁻¹": "633 1769 1991", "atoms_Å": "Pt 0.000 0.000 0.000; H -0.804 0.235 1.388; H 0.956 -1.188 -0.548"}}], "notes_on_the_results": {"doubts": ["ωB97M-V is 0.41 eV from CCSD(T) for e⁻ + PtH2 → PtH + H⁺ + 2 e⁻ (and over 0.35 eV for 1 more threshold), so the main value is unsure.", "The spin–orbit shift, which is only rough for a transition metal's ions, is 0.39 eV for e⁻ + PtH2 → PtH + H⁻ (and over 0.3 eV for 2 more thresholds).", "In ωB97M-V, PtH⁺ is a mixture of spins (⟨S²⟩ is 0.37, against 0.00 for a pure singlet), and no energy is corrected for that.", "In the reference determinant of B2GP-PLYP-D3(BJ), PtH2 at the anion's structure is a mixture of spins (⟨S²⟩ is 0.32, against 0.00 for a pure singlet), which makes B2GP-PLYP-D3(BJ) less sure."]}, "run_times": ["search over shapes, conformers and spins, with the learned potential OrbMol-v2, 2 runs (2 to 3 atoms): 10 to 16 s each on 4 vCPUs (AMD EPYC).", "ωB97X-D3(BJ) relaxations of a neutral species, with its vibrations, and its single points in four functionals and with spin–orbit coupling, and its ions at that structure, its Hartree–Fock orbitals and its dipole in small fields, in PySCF, 3 runs (1 to 3 atoms): 6 to 173 s each on 4 vCPUs (AMD EPYC).", "CCSD(T) in a quadruple-zeta basis, in PySCF, 9 runs (1 to 3 atoms): 4 to 138 s each on 4 vCPUs (AMD EPYC, Intel Xeon).", "search over the ions' shapes, conformers and spins, with the learned potential OrbMol-v2 (3 atoms): 27 s on 4 vCPUs (AMD EPYC).", "ωB97X-D3(BJ) relaxations of a cation, with its vibrations, and its single points in four functionals and with spin–orbit coupling, in PySCF, 3 runs (1 to 3 atoms): 4 to 110 s each on 4 vCPUs (AMD EPYC).", "ωB97X-D3(BJ) relaxations of an anion, with its vibrations, and its single points in four functionals and with spin–orbit coupling, in PySCF, 3 runs (1 to 3 atoms): 4 to 196 s each on 4 vCPUs (AMD EPYC).", "a repeat of two charges' ωB97M-V single points, for the orbital between them, in PySCF (3 atoms): 38 s on 4 vCPUs (Intel Xeon)."]}